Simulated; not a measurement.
{"formula": "BiSnSbO6", "space_group": "P-31c", "property": "point defect", "of": {"defect": "Bi vacancy"}, "method": {"name": "HSE06 supercell at one k-point, with the atoms held where r²SCAN left them after a search in PBEsol, and corrected for its size", "program": "VASP 6.6.1, with our DFT code for the band gap and the permittivities, and pydefect 0.10.1 for the correction", "known_error": "This sort of defect wasn't checked systematically, but donors' levels deeper than 0.1 eV were 0.3 eV from measured ones on average, and anion vacancies' 0.5 eV; it binds localised holes less deeply than our study in r²SCAN, by up to 2 eV in the widest gaps."}, "notes": ["Charges from +3 to −3 were calculated, in a supercell of 72 atoms whose images lie 9.9 Å apart. There, at one mean-value k-point, away from Γ, VASP relaxed 31 defect structures with PBEsol, and then, with r²SCAN, the best at each charge that the defect held. A relaxation stops, often at its first step in the second functional, once it is predicted to gain under 4 meV more in the first or 8 meV in the second, and that gain is counted. One that runs out of steps may have up to 50 meV left. The size correction (after Kumagai and Oba) uses a static permittivity of 23 to 24 by axis.", "At a charge of −1 or above, the vacancy's holes can bond the anions around it in many ways. So further starting structures brought those anions together, or moved one towards the empty site. The most promising new structures, if any, were also relaxed in r²SCAN, and count where it finds them clearly lower. A still lower one isn't ruled out.", "Each charge's spin was chosen at a k-point that splits degenerate levels, and in PBEsol unless another came close there, so a higher one may be the true one. Only the nearest neighbours are listed, so longer bonds may be left out.", "In such a compound of Bi, HSE06's gap may be too wide as well as too narrow, and the levels' depths err with it.", "The remaining notes are on the crystal's structure and ground state.", "With spin–orbit coupling a gap in r²SCAN is usually too narrow, so it needn't be nearer the real one than the gap without."], "caution": "Some of these results are doubtful; see the notes after them.", "values": {"host_band_gap_eV": 3.44, "stable_charges": null, "transition_levels": [{"charges": "+1/-3", "above_valence_band_eV": null, "below_conduction_band_eV": null}]}, "structure": {"cell": {"a": 5.359, "c": 9.925}, "sites": [["Bi", "2b", 0, 0, 0], ["Sn", "2c", "1/3", "2/3", 0.25], ["Sb", "2d", "2/3", "1/3", 0.25], ["O", "12i", 0.0104, 0.3699, 0.6395]], "relaxed_in": "r²SCAN", "starting_structure": "a calculated one from the Alexandria database"}, "ground_state": {"method": "r²SCAN", "program": "our DFT code", "energy_above_hull_meV_per_atom": 29, "magnetic_order": "none"}, "notes_on_the_results": {"notes": ["VASP then ran HSE06 on six of the defect's structures and on the perfect cell, with the atoms held. Those are the states that were stable in r²SCAN or might become so, and the hybrid hasn't tested any other charge. The valence-band top is the perfect cell's highest level, moved by r²SCAN's step from its k-point to the true top, and the gap of 3.4 eV is HSE06's by our DFT code. These values leave out spin–orbit coupling, which narrows the ground state's gap by 0.38 eV.", "As the Fermi level rises through the gap, the defect's charge seems to go from +1 to −3. (+1/−3) isn't settled: at a charge of −1, a further hole may well be held like the one before it, but this method can't show by how much. The charge of +1 may not be stable at all, since the state at a charge of −2 may lie lower.", "Counting from the valence-band top, the study from r²SCAN's energies, in the same gap, has (+1/−2) unsettled at 0.28 eV; (−2/−3) at 0.76 eV. That study's energy at a charge of −2 isn't plain r²SCAN's, whose self-interaction tends to spread a carrier. The trapped hole's energy is taken from its orbital, as calculated in the same structure without that carrier. Not all of that study's levels are settled.", "At a charge of −3, its 6 nearest O (at first 2.40 Å away) move about 0.1 Å outwards. At a charge of +1, with two unpaired electrons and 94% of the atoms' spin on two O, one O atom nearby moves 2.3 Å, into the empty site, and then has 1 O at 1.24 Å.", "At a charge of +2, HSE06 leaves a force of 1.9 eV/Å, net of any in the perfect cell, on an atom of a localised state that misses being stable by 0.02 eV, so that state might gain up to some tenths of an eV by relaxing. With self-interaction taken out, the study in r²SCAN traps a hole 0.76 eV from the valence-band top, at a charge of −2. Methods can differ by half an eV or more on such a carrier, even on one structure.", "These further numbers aren't settled. A state at a charge of −2 isn't counted, since a carrier is bound less than in r²SCAN with its self-interaction taken out. If it is counted, then by HSE06's own states, at +2, +1, 0, −1, −2 and −3, (−1/−2) lies 0.43 eV inside the valence band, the metastable (−2/−3) lies 0.23 eV above the valence-band top and (+1/−3) lies 0.54 eV above the valence-band top.", "The study in r²SCAN has these doubts, which the hybrid hasn't tested. With the Fermi level at the conduction-band bottom, Sn on Bi's site and a distant vacancy of Sn together cost 1.0 eV less, so there this vacancy may turn into such a pair.", "The remaining notes are on the crystal's structure and ground state.", "Without spin–orbit coupling, a wide gap in r²SCAN of an oxide of Bi is typically within about 10% of the measured edge of absorption."]}, "run_times": {"this_property": ["Our DFT code, r²SCAN single point (18 atoms, 48 k-points): 13 s on 4 vCPUs (AMD EPYC).", "Our DFT code, HSE06 single point (18 atoms, 48 k-points): 42 s on 16 vCPUs (AMD EPYC).", "Our DFT code, r²SCAN single point with band energies (18 atoms, 75 k-points, bands at 4 k-points): 10 s on 4 vCPUs (AMD EPYC).", "Our DFT code, r²SCAN DFPT Γ-point phonons, permittivity and Born charges with their ground state (18 atoms, 48 k-points, further k-points of its own for the field's response): 47 s on 16 vCPUs (AMD EPYC).", "pydefect, finite-size charge corrections, 41 runs: 2 to 4 s each on 4 vCPUs, summing to 88 s.", "Its runs, timed or not, include those on the perfect crystal, and the semilocal search for the defect's structures."]}}